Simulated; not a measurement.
{"formula": "MnZn5", "space_group": "Cmmm", "property": "Bader charges", "method": {"name": "r²SCAN, with Bader's analysis of the density", "program": "our DFT code", "known_error": "In our tests on over 100 crystals, our DFT code's and VASP's mean charges of an element differed by 0.01 e in the median, and by about 0.3 e at most, in perchlorates, where our DFT code's match a calculation with all the electrons."}, "notes": ["Sites are numbered by element in the order of the structure's list, and are given only where an element's atoms differ by 0.05 e or more.", "A Bader charge is not an oxidation state: in a salt it's usually smaller, and in an alloy it also counts how the atoms share the space.", "Our own script averages the atoms' charges, and gives any maximum of the density on a bond between two like atoms of a non-metal or metalloid to those atoms.", "Electrons between the atoms, as in an electride, count as an atom's unless the density has a maximum there.", "The remaining notes are on the crystal's structure and ground state.", "A non-collinear magnetic order, of which none was calculated, may be lower.", "r²SCAN can give a metal moments that are too large, or that the real one lacks, and can choose the wrong order."], "caution": "The crystal's structure or ground state is in some doubt; see the notes after the results.", "values": {"mean_charges_e": {"Mn": 0.44, "Zn": -0.09}, "charges_of_unlike_sites_e": {"Zn1": -0.1, "Zn2": -0.06, "Zn3": -0.11}, "mean_basin_volumes_Å3": {"Mn": 12.8, "Zn": 14.2}}, "structure": {"cell": {"a": 3.804, "b": 11.488, "c": 3.83}, "sites": [["Mn", "2a", 0, 0, 0], ["Zn", "2c", 0.5, 0, 0.5], ["Zn", "4i", 0, 0.3305, 0], ["Zn", "4j", 0, 0.1644, 0.5]], "relaxed_in": "r²SCAN", "starting_structure": "a calculated one from the Alexandria database"}, "ground_state": {"method": "r²SCAN", "program": "our DFT code", "energy_above_hull_meV_per_atom": 8, "magnetic_order": "antiferromagnetic"}, "notes_on_the_results": {"notes": ["The remaining notes are on the crystal's structure and ground state.", "Against the structure on which the magnetic orders were first compared, the lowest one's relaxation strains the crystal by up to 1.3%."]}, "run_times": {"this_property": ["Our DFT code, r²SCAN single point with Bader charges (12 atoms, 540 k-points, spin-polarised): 32 s on 16 vCPUs (AMD EPYC)."]}}